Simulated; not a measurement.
{"formula": "Ti2NbSnN", "space_group": "Cmcm", "property": "optical response and colour of a metal", "method": {"name": "r²SCAN", "program": "dft", "known_error": "In our tests on 21 metals, its reflectance near 633 nm missed the measured one by 4 percentage points in the median, but by 19 to 28 in copper, TiN and AuAl₂, and in an earlier test by 38 in VN."}, "notes": ["The spectrum is that of independent particles, without local fields or spin–orbit coupling. The free electrons' damping isn't calculated, but taken as 0.1 eV. The transitions between bands are smeared by 0.1 eV, and their lifetimes, which would smooth peaks and dips, are left out.", "A reflectance is a flat surface's at normal incidence, and the colour is that of its mirror reflection in daylight. They and ε are means over polarisations. The film is free-standing and has that mean ε, and the sunlight is AM1.5G. The sphere is far smaller than the wavelength, and a value for a range is a mean over photon energy. The dip is the lowest clear local minimum from 390 to 750 nm, and its place is only rough.", "The lowest plasmon is taken as the first energy at which ε₁ rises through zero with an ε₂ under 2, or under 5 if that zero is sharp. The strongest peak of energy loss can lie far higher. Over 8 eV ε₁ often grazes zero, so the plasmon can be many eV wide, and another zero could have counted. Its energy hasn't been tested against measurement."], "values": {"unscreened_plasma_energy_of_free_electrons_eV": 3.43, "least_unscreened_plasma_energy_over_polarisations_eV": 3.03, "polarisation_of_plasmon_and_onset": "along a", "lowest_plasmon_eV": 16.36, "interband_onset_eV": null, "reflectance_percent": {"450 nm": 44, "550 nm": 46, "633 nm": 52, "650 nm": 53}, "permittivity_at_633_nm": {"ε1": -0.21, "ε2": 17}, "dip_in_reflectance": {"wavelength_nm": 440, "reflectance_percent": 44}, "interband_ε2": {"0.5 eV": 48, "0.75 eV": 46, "1 eV": 37, "1.25 eV": 34, "1.5 eV": 25, "2 eV": 17, "3 eV": 15, "5 eV": 11}, "plasmonic_quality_−ε1/ε2_at_633_nm": 0.01, "colour_CIELAB": {"L*": 74, "a*": 3, "b*": 3, "C*": 4}, "sunlight_absorbed_by_an_opaque_piece_percent": 45, "daylight_through_a_10_nm_film_percent": 29, "width_of_hyperbolic_range_eV": 0.0, "absorption_of_a_small_sphere_in_water_um2_per_um3": {"400 to 700 nm": 15, "700 to 1350 nm": 5.1}, "mean_interband_ε2_from_800_to_2500_nm": 38}, "structure": {"cell": {"a": 3.134, "b": 11.207, "c": 8.677}, "sites": [["Ti", "8f", 0, 0.3816, 0.028], ["Nb", "4c", 0, 0.0279, 0.25], ["Sn", "4c", 0, 0.749, 0.25], ["N", "4a", 0, 0, 0]], "relaxed_in": "r²SCAN", "starting_structure": "a calculated one, made by putting other elements into a structure from the Materials Project or the Crystallography Open Database and relaxing it with the learned potential PET-OMat"}, "ground_state": {"method": "r²SCAN", "program": "dft", "energy_above_hull_meV_per_atom": 53, "magnetic_order": "none"}, "notes_on_the_results": {"notes": ["The free electrons' plasma energy is 3.43 eV (3.7 along a, 3.0 along b and 3.5 along c). The plasmon is given for light polarised along a, where the crystal conducts best. That polarisation's ε₁ first rises through zero at 0.95 eV, but with an ε₂ of 38 that is too damped to count as a plasmon. The lowest zero that is sharp, or has little loss, is the plasmon at 16.36 eV.", "For light polarised along a, the ε₂ of the transitions between bands is already over 1 at 0.3 eV, the lowest energy that is looked at, so no onset is given. A clear window, in which it stays under 1 just above the plasmon, is looked for only where the plasmon lies under 5 eV.", "At 633 nm, by axis, ε is −1.6 + 15i along a, 3.3 + 20i along b and −2.3 + 16i along c.", "The absorption of a small sphere of it in water has no strong, clear peak between 0.5 and 5 eV, but rises to 47 μm² per μm³ by 5 eV. The sphere's plasmon needs ε₁ near −3.5 and a small ε₂.", "From 3.25 eV to 5.42 eV, ε₁ is negative for one polarisation and positive for another, and that is the widest of several such stretches. But to count as hyperbolic it has to be larger in size than ε₂ in both, and no such range is 0.05 eV wide. Within that stretch it comes nearest at 4.82 eV, where ε is 2.0 + 8.2i along a, −2.7 + 9.8i along b and 3.5 + 13i along c."]}, "run_times": {"this_property": ["r²SCAN single point with independent-particle optics (10 atoms, 432 k-points, 216-point k-mesh for the optics, 135 bands, k·p interpolation between the k-points): 2.1 min on 4 vCPUs (AMD EPYC)."]}}